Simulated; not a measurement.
{"formula": "Rb2NaAsBr6", "space_group": "P2_1/c", "property": "spin–orbit splittings at the band edges", "method": {"name": "r²SCAN with spin–orbit coupling", "program": "dft", "known_error": "In our tests on 11 semiconductors with no atom heavier than tellurium, r²SCAN's split-off energies were typically 5% under the measured ones (in Carrier and Wei, arXiv:cond-mat/0403409), while its gaps are usually too narrow, and its spin splittings have had only one test against measurement (Sakano et al., arXiv:1205.3005)."}, "notes": ["The bands, and so the gap, were made self-consistent with spin–orbit coupling, with no atom moved.", "The crystal has an inversion, which with time reversal keeps every level twofold, so no band's spins are split.", "Coordinates of k are in the reciprocal axes of the conventional cell.", "The remaining notes are on the crystal's structure and ground state.", "The gap of a halide in r²SCAN+rVV10 is typically 25 to 35% too narrow, by our tests."], "structure": {"cell": {"a": 7.546, "b": 7.737, "c": 13.296, "beta": 124.8}, "sites": [["Rb", "4e", 0.2687, 0.0597, 0.7505], ["Na", "2a", 0, 0, 0], ["As", "2d", 0.5, 0, 0.5], ["Br", "4e", 0.1976, -0.0013, 0.2611], ["Br", "4e", 0.2465, 0.6921, 0.0336], ["Br", "4e", 0.3381, 0.2144, 0.0285]], "relaxed_in": "r²SCAN+rVV10", "starting_structure": "a calculated one from the Alexandria database"}, "values": {"r²SCAN_gap_without_the_coupling_eV": 2.96, "r²SCAN_gap_with_the_coupling_eV": 2.89, "valence_top_at": "near k = (0, 0.08, 0)", "conduction_bottom_at": "zone-boundary point k = (0.5, 0, −1)", "valence_spin_splitting_meV": 0, "valence_spin_splitting_coefficient_α_eV_Å": 0, "conduction_spin_splitting_meV": 0, "conduction_spin_splitting_coefficient_α_eV_Å": 0}, "ground_state": {"method": "r²SCAN+rVV10", "program": "dft", "energy_above_hull_meV_per_atom": 28, "magnetic_order": "none"}, "notes_on_the_results": {"notes": ["Without the coupling, neither edge is a threefold level that lies clear of the other bands, so no split-off energy is given."]}, "run_times": {"this_property": ["r²SCAN single point (20 atoms, 18 k-points): 15 s on 4 vCPUs (Intel Xeon).", "r²SCAN single point (20 atoms, 75 k-points): 18 s on 16 vCPUs (Intel Xeon).", "r²SCAN single point with band energies, 3 runs (20 atoms, 18 k-points): from 8 s (bands at 69 k-points) to 21 s (bands at 33 k-points) on 16 vCPUs, summing to 40 s.", "r²SCAN+SOC single point with band energies (20 atoms, 18 k-points, with a search for the band edges over many further k-points): 48 s on 16 vCPUs (Intel Xeon).", "Together these used 29 vCPU-minutes."]}}